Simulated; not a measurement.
{"formula": "Hf4Se5S", "space_group": "C2/m", "property": "relaxed structure and formation energy", "method": {"name": "r²SCAN", "program": "dft", "known_error": "On compounds other than oxides and halides in our tests, it missed measured formation enthalpies by 0.06 eV per atom and volumes by 1.6% on average. Its competing phases and elements may have used any of our builds. Put on one zero, their energies agreed within 0.13 meV per atom in nine of ten, but about one magnetic run in fifty ended in another state."}, "notes": ["A learned potential took the relaxation's first steps, and DFT finished it. No distortion of lower symmetry was looked for, except any that an order of spins or orbitals brings, so the crystal may be unstable against one.", "The values with spin–orbit coupling rest on a further run, with no atom moved. All the others leave it out.", "The hull is built from a list of measured and predicted phases of these elements, in the same method. Most of those were relaxed by a learned potential and then loosely by DFT, which in a few left the potential's cell as it was.", "In our tests the cohesive energies of 22 transition metals missed by 0.4 eV per atom on average, and a compound carries its elements' errors in proportion.", "The states at the Fermi level are averaged over about 0.1 eV.", "A label such as Hf1 counts that element's sites, in the structure's order.", "The formation energy is relative to hcp Hf, trigonal Se and orthorhombic S₈.", "Our list of phases has no other structure of this formula, so none was compared."], "values": {"formation_energy_eV_per_atom": -1.456, "energy_above_hull_meV_per_atom": 81, "cohesive_energy_eV_per_atom": 5.56, "band_gap_eV": 0.0, "states_at_fermi_level_per_eV_per_atom": 0.21, "unenhanced_sommerfeld_coefficient_mJ_per_K2_per_mol_of_atoms": 0.49, "density_g_per_cm3": 8.55, "volume_Å3_per_atom": 22.16, "magnetic_order": "none", "formation_energy_with_spin_orbit_eV_per_atom": -1.452, "band_gap_with_spin_orbit_eV": 0.0, "states_at_fermi_level_with_spin_orbit_per_eV_per_atom": 0.21, "dimensions_of_bonding": 3, "is_polar": false, "nearest_neighbours_Å": {"Hf–S": 2.48, "Hf–Se": 2.64}, "neighbours": {"Hf1": "1 S at 2.48 Å and 5 Se (2 at 2.64, 2 at 2.71 and 1 at 2.77 Å) [HfSSe₅ octahedron, angles 85 to 95°]", "Hf2": "2 S at 2.52 Å, 4 Se (1 at 2.65, 1 at 2.74 and 2 at 2.75 Å) and 1 Hf at 3.39 Å [HfS₂Se₄ octahedron, angles 85 to 96°]", "Se1": "4 Hf at 2.75 Å", "Se2": "4 Hf (2 at 2.71, 1 at 2.74 and 1 at 2.77 Å)", "Se3": "3 Hf (2 at 2.64 and 1 at 2.65 Å)", "S": "6 Hf (2 at 2.48 and 4 at 2.52 Å)"}, "lowest_mixture_of_other_formulas": [{"formula": "HfSe2", "space_group": "P-3m1", "share_of_atoms": 0.6, "formation_energy_eV_per_atom": -1.554, "structure_is_from": "the Materials Project"}, {"formula": "HfS", "space_group": "P-6m2", "share_of_atoms": 0.2, "formation_energy_eV_per_atom": -1.689, "structure_is_from": "the Materials Project"}, {"formula": "HfSe", "space_group": "P-6m2", "share_of_atoms": 0.2, "formation_energy_eV_per_atom": -1.331, "structure_is_by_analogy": true}], "energy_above_that_mixture_meV_per_atom": 81}, "structure": {"cell": {"a": 16.359, "b": 3.729, "c": 7.441, "beta": 102.5}, "sites": [["Hf", "4i", 0.1554, 0, 0.5795], ["Hf", "4i", 0.5002, 0, 0.7276], ["Se", "2a", 0, 0, 0], ["Se", "4i", 0.329, 0, 0.6751], ["Se", "4i", 0.3345, 0, 0.1651], ["S", "2c", 0, 0, 0.5]], "relaxed_in": "r²SCAN", "before_relaxation": {"source": "a calculated one from the Alexandria database", "space_group": "C2/m", "cell": {"a": 16.382, "b": 3.727, "c": 7.485, "beta": 102.26}, "sites": [["Hf", "4i", 0.1559, 0, 0.5761], ["Hf", "4i", 0.4999, 0, 0.7277], ["Se", "2a", 0, 0, 0], ["Se", "4i", 0.3285, 0, 0.6799], ["Se", "4i", 0.3347, 0, 0.1668], ["S", "2c", 0, 0, 0.5]]}}, "notes_on_the_results": {"notes": ["Through its 5 Se and 1 S, Hf1 shares edges with 8 Hf, and corners with 2 Hf (Hf–S/Se–Hf 173 to 180°). Through its 4 Se and 2 S, Hf2 shares edges with 8 Hf, and corners with 5 Hf (Hf–S/Se–Hf 173 to 180°).", "No lower state came from starting with parallel spins.", "Its electrons could fill whole bands, but these overlap the next by at least 0.94 eV."]}, "run_times": {"relaxation_and_ground_state": ["The learned potential PET-MAD, first guess at the structure, which DFT may not use (10 atoms): 12 s on 4 vCPUs (AMD EPYC).", "r²SCAN single point, 2 runs (10 atoms): 14 s (36 k-points, spin-polarised) and 20 s (160 k-points, light settings) on 4 vCPUs (Intel Xeon).", "r²SCAN single point, 3 runs (10 atoms): from 10 s to 16 s (both of those: 160 k-points, spin-polarised, light settings) on 16 vCPUs (Intel Xeon), summing to 40 s.", "r²SCAN relaxation (10 atoms, 200 k-points, 7 steps): 26 s on 16 vCPUs (Intel Xeon).", "r²SCAN single point with band energies (10 atoms, 240 k-points, bands at 282 k-points): 16 s on 16 vCPUs (Intel Xeon).", "r²SCAN single point with density of states (10 atoms, 96 k-points, 768-point k-mesh for the density of states): 17 s on 16 vCPUs (Intel Xeon).", "r²SCAN+SOC single point with density of states (10 atoms, 96 k-points, 768-point k-mesh for the density of states): 62 s on 16 vCPUs (Intel Xeon).", "Together these used 46 vCPU-minutes."]}}